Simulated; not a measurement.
{"formula": "Sr2LaAgSe4", "space_group": "P2/m", "property": "lattice thermal conductivity", "of": {"temperature_K": 300}, "method": {"name": "harmonic phonons by finite displacements in r²SCAN+rVV10", "program": "Our DFT code for the forces and phonopy 4.13 for the interpolation, with our own scripts for the force constants and sums", "known_error": "In our tests of r²SCAN, 11 of 136 crystals with a measured structure had an imaginary mode, and in 7 crystals whose lowest mode was at 20i to 73i cm⁻¹, VASP's lay within 9 cm⁻¹ of it."}, "notes": ["Wavevectors q are in the reciprocal axes of the conventional cell.", "The remaining notes are on the crystal's structure and ground state.", "r²SCAN+rVV10 puts Cu's and Ag's filled d levels too high, so such a compound's gap is typically 0.6 to 1.1 eV too narrow, and can close."], "structure": {"cell": {"a": 7.376, "b": 4.361, "c": 7.502, "beta": 109.86}, "sites": [["Ag", "1a", 0, 0, 0], ["Sr", "1f", 0, 0.5, 0.5], ["Sr", "1g", 0.5, 0, 0.5], ["La", "1e", 0.5, 0.5, 0], ["Se", "2m", 0.2544, 0, 0.7573], ["Se", "2n", 0.2452, 0.5, 0.2365]], "relaxed_in": "r²SCAN+rVV10", "starting_structure": "a calculated one from the Alexandria database"}, "values": {"conductivity_W_per_m_K": null}, "ground_state": {"method": "r²SCAN+rVV10", "program": "our DFT code", "energy_above_hull_meV_per_atom": 89, "magnetic_order": "none"}, "notes_on_the_results": {"notes": ["No conductivity was calculated, since the Boltzmann equation needs every phonon to be real.", "There are imaginary modes at 8 of the 8 wavevectors that were calculated. The lowest calculated mode is 21i cm⁻¹ at q = (1/2, 1/2, 1/2). It has 99% of its kinetic energy on Ag. Ag moves furthest. So the crystal would probably distort at 0 K, unless zero-point motion prevents it. Heat can make such a structure stable, which harmonic phonons can't show."]}, "run_times": {"this_property": ["Our DFT code, r²SCAN+rVV10 single point (8 atoms, 128 k-points): 27 s on 4 vCPUs (Intel Xeon).", "Our DFT code, r²SCAN+rVV10 single point, 77 runs: from 6 s (8 atoms, 128 k-points) to 52 s (16 atoms, 64 k-points) on 16 vCPUs, summing to 27 min.", "Our DFT code, r²SCAN DFPT permittivity and Born charges with their ground state (8 atoms, 72 k-points, further k-points of its own for the field's response): 22 s on 16 vCPUs (AMD EPYC).", "phonopy, phonon spectrum and thermal properties from given force constants (8 atoms): 2 s on 4 vCPUs (AMD EPYC).", "phonopy, phonon density of states from given force constants (8 atoms): 2 s on 4 vCPUs (AMD EPYC).", "Together these used 7.4 vCPU-hours."]}}